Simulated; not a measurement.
{"formula": "YbSe", "space_group": "Fm-3m", "property": "relaxed structure and ground state", "method": {"name": "r²SCAN", "program": "VASP 6.6.1", "in_general": "The crystal is relaxed with density functional theory in VASP, a plane-wave PAW code, using r²SCAN, a meta-GGA functional, with spin. DFT starts from a learned potential's guess (PET-MAD or PET-OMat) where that lies near the starting structure, and from the starting structure too where the guess goes far. A few collinear magnetic orders are tried wherever a moment survives, and the relaxation keeps the starting symmetry unless such an order lowers it. All this is at 0 K, for perfectly ordered crystals, without zero-point energy, spin–orbit coupling, a Hubbard U or long-range dispersion forces. VASP gives the energies, forces and stresses, and our own optimiser moves the atoms and the cell, with the stress corrected for the finite cutoff.", "caveats": ["r²SCAN binds trivalent Yb too weakly, by about 0.6 eV for each Yb atom beyond its usual error, and divalent YbCl₂ by 0.4, in our tests against measurement."]}, "notes": ["r²SCAN binds trivalent Yb too weakly, by about 0.6 eV for each Yb atom beyond its usual error, and divalent YbCl₂ by 0.4, in our tests against measurement."], "caution": "Some of these results are doubtful; see the notes after them.", "structure": {"cell": {"a": 5.809}, "sites": [["Yb", "4a", 0, 0, 0], ["Se", "4b", 0.5, 0.5, 0.5]], "relaxed_in": "r²SCAN", "starting_structure": "a measured one from the Crystallography Open Database", "before_relaxation": {"space_group": "Fm-3m", "cell": {"a": 5.867}, "sites": [["Yb", "4a", 0, 0, 0], ["Se", "4b", 0.5, 0.5, 0.5]]}}, "values": {"volume_Å3_per_atom": 24.5, "density_g_per_cm3": 8.54, "formation_energy_eV_per_atom": -2.258, "cohesive_energy_eV_per_atom": 4.56, "band_gap_eV": 0.0, "magnetic_order": "none"}, "measured": ["Measured at an unlisted temperature: a = 5.867 Å (Wyckoff, Crystal Structures, volume 1, 1963; COD 9008774). The relaxed volume is 2.9% smaller."], "notes_on_the_results": {"notes": ["Relaxed YbSe: space group Fm-3m, 2 atoms in the primitive cell, 24.50 Å³ per atom, 8.54 g/cm³", "Neighbours: Yb has 6 Se at 2.90 Å [YbSe₆ octahedron]. Se has 6 Yb at 2.90 Å.", "Formation energy: −2.258 eV per atom, from fcc Yb (space group Fm-3m) and trigonal Se (space group P3_121).", "Magnetism: no moments. No lower state came from starting with parallel spins.", "Band gap (r²SCAN): none, as the valence and conduction bands overlap, by at least 0.14 eV. The density of states at the Fermi level, averaged over about 0.1 eV, is 0.49 per eV per atom. But r²SCAN puts ytterbium's filled 4f states too high, which often closes a gap. The electrons here nearly fill whole bands, so the real crystal may well be a semiconductor."], "on_the_method": {"caveats": ["The density of states at the Fermi level, averaged over about 0.1 eV, is 0.49 per eV per atom. But r²SCAN puts ytterbium's filled 4f states too high, which often closes a gap."]}}, "run_times": {"this_calculation": ["VASP, r²SCAN single point, 3 runs (2 atoms, light settings): from 31 s (9×9×9 k-mesh) to 51 s (9×9×9 k-mesh, spin-polarised) on 4 vCPUs (AMD EPYC), summing to 2.0 min.", "The learned potential PET-OMat, finite-difference Hessian to precondition DFT's relaxation, 2 runs (2 atoms): 7 to 9 s each on 4 vCPUs (AMD EPYC).", "VASP, r²SCAN relaxation, 2 runs (2 atoms): 6.0 min (1,024 k-points, 4 steps) and 9.6 min (13×13×13 k-mesh, 6 steps) on 4 vCPUs (AMD EPYC).", "VASP, r²SCAN single point with band energies (2 atoms, 1,024 k-points, bands at 96 k-points): 72 s on 4 vCPUs (AMD EPYC).", "Together these used 76 vCPU-minutes."]}}